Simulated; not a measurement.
{"fragment": "SiH2", "formula": "SiH2", "face": "CoSi₂(111)", "about": "Part of a network of reactions for the thermal atomic layer deposition of CoSi2 on itself. The slab was cut from the crystal at rev-vdW-DF2's lattice (a = 5.349 Å), and is 10.7 Å thick, with its lowest 50% of atoms held and Si outermost. In rev-vdW-DF2 it had the lowest surface energy of 18 endings of 9 low-index faces that aren't polar, each in its smallest cell, at chemical potentials midway between those of the film's equilibria with its two neighbouring solids. In rev-vdW-DF2's tests of this slab with Cl, CO and an adatom, a finer k-mesh than the energies' moved an energy of adsorption by up to 0.02 eV (1.6%), a wider cell (where the site was the same) by 0.01 eV (1.2%), and more held layers by 0.09 eV (7.5%), where the percentages are of those energies' mean size.", "method": "Plane-wave PAW DFT. rev-vdW-DF2 made the structures and vibrations, from starts that learned potentials proposed, and r²SCAN+rVV10, optB88-vdW and RPBE are single points on those structures. optB88-vdW is close kin to rev-vdW-DF2, so their agreement shows little, and RPBE has no dispersion, so it binds large fragments too weakly. A star marks what is adsorbed. Each fragment is alone in its cell on a clean face, where a film that grows is crowded and rough. Energies are electronic, with no zero-point energy unless they say so. The slab is Co36Si72, with its lowest 54 atoms held, in a cell of 1.12 nm² by 27.5 Å, with a dipole correction. Its k-mesh is 2×2 shifted for structures and 3×3 shifted for energies, which are extrapolated from a Gaussian smearing of 0.2 eV. Each energy had a search for lower electronic states. rev-vdW-DF2's also tested for a magnet, and the other methods have spin only where it found one. Free molecules and solids were relaxed in rev-vdW-DF2 too, in cells and meshes of their own, and each method has one cutoff for them and the slab. Atoms count as bonded within 1.22 times the sum of their covalent radii plus 0.1 Å, and hollows of different stacking aren't told apart. Wavenumbers are with the slab held still, so by the reduced mass the stretch of a bond to one of its atoms is too low, by up to about half where that atom is much the lighter.", "search": "The learned potential PET-MAD relaxed 32 starts, which were made by docking it at random sites. It then tried 16 changes to the lowest. Another learned potential relaxed 96 more starts. DFT relaxed 2 of the proposed structures.", "known_errors": ["Against 9 binding energies of H, O and small molecules on Ru, Rh and Ir, derived from measurements, the mean absolute error was 0.33 eV (29% of the mean size) in rev-vdW-DF2, 0.49 (43%) in r²SCAN+rVV10, 0.33 (29%) in optB88-vdW and 0.29 (25%) in RPBE. In rev-vdW-DF2, all of them were too strong. RPBE's error is mostly that of NH₃ and two alkanes, which it binds too weakly or not at all. In rev-vdW-DF2, 7 differences between them of over 0.2 eV (0.61 on average) were 25% off, and 100% had the right sign. So rev-vdW-DF2 missed our pass mark (0.2 eV and 25%, with differences under 50% off and 85% right in sign). Trends between faces are barely tested. No measured case had a halogen, a precursor or a large ligand, or was on Mo or a compound.", "A random 75 early fragments were searched again, about three times as hard and from another seed. In rev-vdW-DF2 that found a state over 0.1 eV lower (3% of a mean formation energy) in 6 of them, by at most 0.8 eV. The larger ones among them had had about 50 to 65 starts on PET-MAD, where later ones have 112."], "formation_energy_eV": {"reaction": "SiH4(g) → SiH2* + H2(g)", "rev-vdW-DF2": -0.78, "r²SCAN+rVV10": -0.97, "optB88-vdW": -0.68, "RPBE": -0.43, "range": "0.54 eV, 76% of their mean size (0.29 eV without RPBE)", "signs": "agree"}, "in_rev-vdW-DF2": {"bonded": "Si to 1 Co and 2 Si", "bonds_to_the_slab_Å": {"Si1–Co(s)": [2.29], "Si1–Si(s)": [2.37, 2.76]}, "own_bonds_Å": {"Si1–H2": 1.5, "Si1–H3": 1.5}, "bader_charge_e": 0.15, "bader_charges_e": {"Si1": 1.41, "H2": -0.63, "H3": -0.64}, "work_function_eV": {"clean": 5.15, "with_it": 4.98}, "d_band_centre_of_the_bonded_atoms_when_clean_eV": -1.26, "largest_move_of_a_slab_atom_Å": 0.1, "wavenumbers_cm-1": "71 168 320 438 491 513 908 2109 2127", "structure_Å": "Si1 0.00 0.00 1.60; H2 -0.89 1.02 2.23; H3 0.77 -0.70 2.67; Co(s) 0.65 -0.03 -0.59; Si(s) 0.64 2.17 0.02; Si(s) -1.33 -1.21 0.06"}, "run_times": ["a search for a fragment's poses with the learned potential PET-MAD (111 atoms): 162 s on 16 vCPUs (AMD EPYC).", "relaxations with a learned potential, and not DFT (111 atoms): 11 s on one shared H100.", "rev-vdW-DF2 relaxation of a slab, 3 runs (108 to 111 atoms): 32 to 113 s each on 16 vCPUs (AMD EPYC).", "rev-vdW-DF2 single point on a slab, with a search for lower electronic states, 3 runs (108 to 111 atoms): 19 to 379 s each on 16 vCPUs (AMD EPYC).", "r²SCAN+rVV10 single point on a slab, with a search for lower electronic states, 2 runs (108 to 111 atoms): 115 to 213 s each on 16 vCPUs (AMD EPYC).", "optB88-vdW single point on a slab, with a search for lower electronic states, 2 runs (108 to 111 atoms): 45 to 75 s each on 16 vCPUs (AMD EPYC).", "RPBE single point on a slab, with a search for lower electronic states, 2 runs (108 to 111 atoms): 34 to 56 s each on 16 vCPUs (AMD EPYC).", "rev-vdW-DF2 force constants of an adsorbate by finite differences in the DFT code (111 atoms): 343 s on 16 vCPUs (AMD EPYC)."]}